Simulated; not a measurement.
{"formula": "CsN3", "space_group": "I4/mcm", "property": "effective masses", "method": {"name": "r²SCAN without spin–orbit coupling or phonons, as the bare bands' conductivity masses, averaged over each edge's carriers at 300 K", "program": "The DFT code and BoltzTraP2 26.3.1", "known_error": "We have no test on bands as narrow as its holes', whose masses depend strongly on the functional, and whose real carriers often hop as small polarons, while in our tests the electrons' masses of 12 semiconductors were 8% off HSE06's."}, "notes": ["A carrier's mass is the harmonic mean over directions.", "The distance to the next band is the least at one k-point, among the states within 0.1 eV of the edge.", "Coordinates of k are in the reciprocal axes of the conventional cell.", "The remaining notes are on the crystal's structure and ground state.", "r²SCAN makes azides too stable beside N₂. So an azide can seem stable though the real one would release energy by giving off N₂.", "The gap in r²SCAN is typically 20 to 30% too narrow, by our tests."], "values": {"electron_mass_mₑ": 1.1, "electron_masses_by_direction_mₑ": {"in the ab plane": 0.81, "along c": 3.2}, "electron_density_of_states_mass_mₑ": 1.5, "effective_density_of_conduction_states_at_300_K_per_cm3": 4.5e+19, "conduction_bottom_at": "zone-boundary point k = (0, 0, 1)", "distance_to_the_next_conduction_band_eV": 0.04, "hole_mass_mₑ": 4.6, "hole_masses_by_direction_mₑ": {"in the ab plane": 3.6, "along c": 10}, "hole_density_of_states_mass_mₑ": 7.5, "effective_density_of_valence_states_at_300_K_per_cm3": 5.2e+20, "valence_top_at": "zone-boundary point k = (0, 0, 1)", "distance_to_the_next_valence_band_eV": 0.0}, "structure": {"cell": {"a": 6.573, "c": 8.089}, "sites": [["Cs", "4a", 0, 0, 0.25], ["N", "4d", 0, 0.5, 0], ["N", "8h", 0.1267, 0.6267, 0]], "relaxed_in": "r²SCAN", "starting_structure": "a measured one from the Crystallography Open Database"}, "ground_state": {"method": "r²SCAN", "program": "dft", "energy_above_hull_meV_per_atom": 0, "magnetic_order": "none"}, "run_times": {"this_property": ["r²SCAN single point with band energies (8 atoms, 75 k-points, bands at 40 k-points): 11 s on 4 vCPUs (Intel Xeon).", "r²SCAN single point with band energies, 4 runs (8 atoms, 75 k-points): from 5 s to 9 s (both of those: bands at 320 k-points) on 16 vCPUs (AMD EPYC), summing to 29 s.", "BoltzTraP2, band interpolation and Boltzmann transport (8 atoms, 6 bands, 480 irreducible k-points): 8 s on 4 vCPUs (AMD EPYC).", "Together these used 9.0 vCPU-minutes."]}}